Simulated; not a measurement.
{"material": "amorphous Be₀.₈Ta₀.₂O₁.₃ on GaN", "family": "amorphous insulators on GaN and silicon carbide", "design": {"channel": "GaN", "host": "Be", "guest": "Ta", "share": 0.2, "nitrogen": 0}, "what": "one periodic stack of amorphous Be₀.₈Ta₀.₂O₁.₃ and GaN(0001), with two interfaces", "formula": "Be48Ga120Ta12H18N120O87", "method": "Quenched from the melt with the learned potential PET-MAD, and partly relaxed in r²SCAN with the channel's inner planes held. The barriers use this stack's line-up, HSE06 edges for the channel, and dielectric-dependent PBE0 edges for the vibrating glass. The channel is two mirrored halves, whose backs are capped with hydrogen and face each other across a gap.", "check_against_measurements": {"summary": "Barriers for holes were compared with 18 photoemission values from three groups, mostly of simple oxides on GaN. A change of insulator within one group's values was 0.63 eV off, against 1.03 eV for predicting no change, but among the metal oxides alone it was hardly better than predicting no change. Barriers for electrons failed the same check (1.6 eV off, no better than no change), and oxynitrides, the interface's own dipole and the other properties are unchecked.", "properties": {"barrier for holes": {"bar": "missed, with an error in a change of 0.63 eV, where 0.5 was allowed and predicting no change gives 1.03", "least_change_taken_as_resolved": "0.65 eV"}}, "failed": {"barrier for electrons": "an error in a change of 1.63 eV, against a bar of 0.50 and 1.60 for predicting no change"}}, "known_limit": "Against 12 measured cases on GaN and SiC, ten of this method's conduction edges were within about 0.8 eV, as often high as low. MgO's was about 3 eV too low, and that of an oxide of Al and Ti 1.5 eV too high. So a change in the barrier for electrons between insulators was no better than predicting none.", "caveats": ["By our own rule, a cell is partly crystallised if its cations' strongest Bragg peak is over half a perfect crystal's. Glassy ones have 0.15 to 0.4 of it, and some lie between.", "The hybrid's gaps of these glasses can miss those of real films by about 2 eV either way. Silica's is 9.9 eV against a measured 8.9 (Afanas'ev and Stesmans, 2000), and MgO's barriers on GaN are 2.3 eV for holes and 0.1 for electrons, against a measured 1.2 and 2.8 (Supardan and colleagues, 2019)."], "quench_ps": 14.7, "partly_crystallised": false, "strongest_bragg_peak_of_the_cations": 0.123, "barriers_ev": {"electrons": 2.247, "holes": 1.54}, "r2scan_gap_at_one_k_point_ev": 2.43, "largest_force_left_ev_angstrom": 0.044, "structure_from_learned_potential": {"lattice_angstrom": [[9.567, 5.524, 0.0], [-9.567, 5.524, 0.0], [0.0, 0.0, 44.413]], "sites_fractional": [["Ga", 0.0058, 0.5021, 0.6318], ["Ga", 0.1613, 0.8301, 0.6303], ["Ga", 0.0026, 0.0052, 0.6336], ["Ga", 0.1701, 0.3308, 0.6278], ["Ga", 0.3372, 0.6632, 0.6298], ["Ga", 0.3324, 0.1609, 0.6289], ["Ga", 0.4942, 0.4911, 0.6326], ["Ga", 0.664, 0.8362, 0.6332], ["Ga", 0.4998, 0.002, 0.6324], ["Ga", 0.6714, 0.3331, 0.6324], ["Ga", 0.8285, 0.6736, 0.636], ["Ga", 0.8358, 0.1673, 0.6294], ["N", 0.1698, 0.6669, 0.6173], ["N", 0.3311, 0.9927, 0.6168], ["N", 0.1667, 0.1624, 0.6153], ["N", 0.3371, 0.4986, 0.6147], ["N", 0.4995, 0.8366, 0.6176], ["N", 0.5044, 0.3302, 0.6171], ["N", 0.6607, 0.6647, 0.6192], ["N", 0.8323, 0.9983, 0.6176], ["N", 0.6678, 0.167, 0.6169], ["N", 0.8357, 0.5069, 0.62], ["N", 0.9945, 0.8341, 0.6184], ["N", 0.0021, 0.3337, 0.6162], ["Ga", 0.1671, 0.6664, 0.5732], ["Ga", 0.3334, 0.9987, 0.5729], ["Ga", 0.166, 0.1653, 0.5724], ["Ga", 0.3347, 0.5, 0.5721], ["Ga", 0.5006, 0.8343, 0.5735], ["Ga", 0.5011, 0.3336, 0.5733], ["Ga", 0.6658, 0.6662, 0.5746], ["Ga", 0.8334, 0.9992, 0.5736], ["Ga", 0.6664, 0.1668, 0.5731], ["Ga", 0.8335, 0.5017, 0.5746], ["Ga", 0.9981, 0.8335, 0.574], ["Ga", 0.0003, 0.3336, 0.5726], ["N", 0.0, 0.5, 0.5589], ["N", 0.1667, 0.8333, 0.5589], ["N", 0.0, 0.0, 0.5589], ["N", 0.1667, 0.3333, 0.5589], ["N", 0.3333, 0.6667, 0.5589], ["N", 0.3333, 0.1667, 0.5589], ["N", 0.5, 0.5, 0.5589], ["N", 0.6667, 0.8333, 0.5589], ["N", 0.5, 0.0, 0.5589], ["N", 0.6667, 0.3333, 0.5589], ["N", 0.8333, 0.6667, 0.5589], ["N", 0.8333, 0.1667, 0.5589], ["Ga", 0.0, 0.5, 0.5148], ["Ga", 0.1667, 0.8333, 0.5148], ["Ga", 0.0, 0.0, 0.5148], ["Ga", 0.1667, 0.3333, 0.5148], ["Ga", 0.3333, 0.6667, 0.5148], ["Ga", 0.3333, 0.1667, 0.5148], ["Ga", 0.5, 0.5, 0.5148], ["Ga", 0.6667, 0.8333, 0.5148], ["Ga", 0.5, 0.0, 0.5148], ["Ga", 0.6667, 0.3333, 0.5148], ["Ga", 0.8333, 0.6667, 0.5148], ["Ga", 0.8333, 0.1667, 0.5148], ["N", 0.1667, 0.6667, 0.5004], ["N", 0.3333, 1.0, 0.5004], ["N", 0.1667, 0.1667, 0.5004], ["N", 0.3333, 0.5, 0.5004], ["N", 0.5, 0.8333, 0.5004], ["N", 0.5, 0.3333, 0.5004], ["N", 0.6667, 0.6667, 0.5004], ["N", 0.8333, 1.0, 0.5004], ["N", 0.6667, 0.1667, 0.5004], ["N", 0.8333, 0.5, 0.5004], ["N", 0.0, 0.8333, 0.5004], ["N", 1.0, 0.3333, 0.5004], ["Ga", 0.1667, 0.6667, 0.4563], ["Ga", 0.3333, 1.0, 0.4563], ["Ga", 0.1667, 0.1667, 0.4563], ["Ga", 0.3333, 0.5, 0.4563], ["Ga", 0.5, 0.8333, 0.4563], ["Ga", 0.5, 0.3333, 0.4563], ["Ga", 0.6667, 0.6667, 0.4563], ["Ga", 0.8333, 1.0, 0.4563], ["Ga", 0.6667, 0.1667, 0.4563], ["Ga", 0.8333, 0.5, 0.4563], ["Ga", 0.0, 0.8333, 0.4563], ["Ga", 1.0, 0.3333, 0.4563], ["N", 0.0, 0.5, 0.4419], ["N", 0.1667, 0.8333, 0.4419], ["N", 0.0, 0.0, 0.4419], ["N", 0.1667, 0.3333, 0.4419], ["N", 0.3333, 0.6667, 0.4419], ["N", 0.3333, 0.1667, 0.4419], ["N", 0.5, 0.5, 0.4419], ["N", 0.6667, 0.8333, 0.4419], ["N", 0.5, 0.0, 0.4419], ["N", 0.6667, 0.3333, 0.4419], ["N", 0.8333, 0.6667, 0.4419], ["N", 0.8333, 0.1667, 0.4419], ["Ga", 0.0, 0.5, 0.3978], ["Ga", 0.1667, 0.8333, 0.3978], ["Ga", 0.0, 0.0, 0.3978], ["Ga", 0.1667, 0.3333, 0.3978], ["Ga", 0.3333, 0.6667, 0.3978], ["Ga", 0.3333, 0.1667, 0.3978], ["Ga", 0.5, 0.5, 0.3978], ["Ga", 0.6667, 0.8333, 0.3978], ["Ga", 0.5, 0.0, 0.3978], ["Ga", 0.6667, 0.3333, 0.3978], ["Ga", 0.8333, 0.6667, 0.3978], ["Ga", 0.8333, 0.1667, 0.3978], ["N", 0.1667, 0.6667, 0.3834], ["N", 0.3333, 1.0, 0.3834], ["N", 0.1667, 0.1667, 0.3834], ["N", 0.3333, 0.5, 0.3834], ["N", 0.5, 0.8333, 0.3834], ["N", 0.5, 0.3333, 0.3834], ["N", 0.6667, 0.6667, 0.3834], ["N", 0.8333, 1.0, 0.3834], ["N", 0.6667, 0.1667, 0.3834], ["N", 0.8333, 0.5, 0.3834], ["N", 0.0, 0.8333, 0.3834], ["N", 1.0, 0.3333, 0.3834], ["H", 0.3333, 1.0, 0.3605], ["H", 0.1667, 0.1667, 0.3605], ["H", 0.3333, 0.5, 0.3605], ["H", 0.5, 0.8333, 0.3605], ["H", 0.6667, 0.6667, 0.3605], ["H", 0.6667, 0.1667, 0.3605], ["H", 0.8333, 0.5, 0.3605], ["H", 0.0, 0.8333, 0.3605], ["H", 1.0, 0.3333, 0.3605], ["Ga", 0.001, 0.5, 0.0051], ["Ga", 0.169, 0.8326, 0.0007], ["Ga", 0.0002, 0.9986, 0.0012], ["Ga", 0.1677, 0.343, 0.9984], ["Ga", 0.3478, 0.6705, 0.999], ["Ga", 0.33, 0.1632, 0.9988], ["Ga", 0.5004, 0.4929, 0.9998], ["Ga", 0.6694, 0.8357, 0.9996], ["Ga", 0.5046, 0.0106, 0.9986], ["Ga", 0.6729, 0.3402, 0.0008], ["Ga", 0.837, 0.6694, 0.0011], ["Ga", 0.8401, 0.1667, 0.9996], ["N", 0.1762, 0.6671, 0.0137], ["N", 0.3363, 0.0009, 0.0146], ["N", 0.1668, 0.1724, 0.0123], ["N", 0.3373, 0.5004, 0.0148], ["N", 0.5052, 0.8433, 0.0133], ["N", 0.4984, 0.3272, 0.0146], ["N", 0.6649, 0.6649, 0.0134], ["N", 0.8347, 0.9984, 0.0154], ["N", 0.6743, 0.1716, 0.0134], ["N", 0.8355, 0.5048, 0.0164], ["N", 0.0024, 0.8344, 0.0158], ["N", 0.0024, 0.3312, 0.0158], ["Ga", 0.1693, 0.6677, 0.0583], ["Ga", 0.3343, 0.0006, 0.0582], ["Ga", 0.1672, 0.1682, 0.0575], ["Ga", 0.3335, 0.4998, 0.0583], ["Ga", 0.5007, 0.8351, 0.0578], ["Ga", 0.4993, 0.3322, 0.0583], ["Ga", 0.666, 0.6663, 0.0579], ["Ga", 0.8334, 0.9997, 0.0586], ["Ga", 0.6678, 0.1671, 0.0578], ["Ga", 0.8327, 0.5005, 0.0596], ["Ga", 0.0002, 0.8334, 0.0589], ["Ga", 0.0005, 0.3316, 0.0591], ["N", 0.0, 0.5, 0.0729], ["N", 0.1667, 0.8333, 0.0729], ["N", 0.0, 0.0, 0.0729], ["N", 0.1667, 0.3333, 0.0729], ["N", 0.3333, 0.6667, 0.0729], ["N", 0.3333, 0.1667, 0.0729], ["N", 0.5, 0.5, 0.0729], ["N", 0.6667, 0.8333, 0.0729], ["N", 0.5, 0.0, 0.0729], ["N", 0.6667, 0.3333, 0.0729], ["N", 0.8333, 0.6667, 0.0729], ["N", 0.8333, 0.1667, 0.0729], ["Ga", 0.0, 0.5, 0.117], ["Ga", 0.1667, 0.8333, 0.117], ["Ga", 0.0, 0.0, 0.117], ["Ga", 0.1667, 0.3333, 0.117], ["Ga", 0.3333, 0.6667, 0.117], ["Ga", 0.3333, 0.1667, 0.117], ["Ga", 0.5, 0.5, 0.117], ["Ga", 0.6667, 0.8333, 0.117], ["Ga", 0.5, 0.0, 0.117], ["Ga", 0.6667, 0.3333, 0.117], ["Ga", 0.8333, 0.6667, 0.117], ["Ga", 0.8333, 0.1667, 0.117], ["N", 0.1667, 0.6667, 0.1314], ["N", 0.3333, 1.0, 0.1314], ["N", 0.1667, 0.1667, 0.1314], ["N", 0.3333, 0.5, 0.1314], ["N", 0.5, 0.8333, 0.1314], ["N", 0.5, 0.3333, 0.1314], ["N", 0.6667, 0.6667, 0.1314], ["N", 0.8333, 1.0, 0.1314], ["N", 0.6667, 0.1667, 0.1314], ["N", 0.8333, 0.5, 0.1314], ["N", 0.0, 0.8333, 0.1314], ["N", 1.0, 0.3333, 0.1314], ["Ga", 0.1667, 0.6667, 0.1754], ["Ga", 0.3333, 1.0, 0.1754], ["Ga", 0.1667, 0.1667, 0.1754], ["Ga", 0.3333, 0.5, 0.1754], ["Ga", 0.5, 0.8333, 0.1754], ["Ga", 0.5, 0.3333, 0.1754], ["Ga", 0.6667, 0.6667, 0.1754], ["Ga", 0.8333, 1.0, 0.1754], ["Ga", 0.6667, 0.1667, 0.1754], ["Ga", 0.8333, 0.5, 0.1754], ["Ga", 0.0, 0.8333, 0.1754], ["Ga", 1.0, 0.3333, 0.1754], ["N", 0.0, 0.5, 0.1898], ["N", 0.1667, 0.8333, 0.1898], ["N", 0.0, 0.0, 0.1898], ["N", 0.1667, 0.3333, 0.1898], ["N", 0.3333, 0.6667, 0.1898], ["N", 0.3333, 0.1667, 0.1898], ["N", 0.5, 0.5, 0.1898], ["N", 0.6667, 0.8333, 0.1898], ["N", 0.5, 0.0, 0.1898], ["N", 0.6667, 0.3333, 0.1898], ["N", 0.8333, 0.6667, 0.1898], ["N", 0.8333, 0.1667, 0.1898], ["Ga", 0.0, 0.5, 0.2339], ["Ga", 0.1667, 0.8333, 0.2339], ["Ga", 0.0, 0.0, 0.2339], ["Ga", 0.1667, 0.3333, 0.2339], ["Ga", 0.3333, 0.6667, 0.2339], ["Ga", 0.3333, 0.1667, 0.2339], ["Ga", 0.5, 0.5, 0.2339], ["Ga", 0.6667, 0.8333, 0.2339], ["Ga", 0.5, 0.0, 0.2339], ["Ga", 0.6667, 0.3333, 0.2339], ["Ga", 0.8333, 0.6667, 0.2339], ["Ga", 0.8333, 0.1667, 0.2339], ["N", 0.1667, 0.6667, 0.2483], ["N", 0.3333, 1.0, 0.2483], ["N", 0.1667, 0.1667, 0.2483], ["N", 0.3333, 0.5, 0.2483], ["N", 0.5, 0.8333, 0.2483], ["N", 0.5, 0.3333, 0.2483], ["N", 0.6667, 0.6667, 0.2483], ["N", 0.8333, 1.0, 0.2483], ["N", 0.6667, 0.1667, 0.2483], ["N", 0.8333, 0.5, 0.2483], ["N", 0.0, 0.8333, 0.2483], ["N", 1.0, 0.3333, 0.2483], ["H", 0.3333, 1.0, 0.2713], ["H", 0.1667, 0.1667, 0.2713], ["H", 0.3333, 0.5, 0.2713], ["H", 0.5, 0.8333, 0.2713], ["H", 0.6667, 0.6667, 0.2713], ["H", 0.6667, 0.1667, 0.2713], ["H", 0.8333, 0.5, 0.2713], ["H", 0.0, 0.8333, 0.2713], ["H", 1.0, 0.3333, 0.2713], ["Be", 0.5693, 0.7884, 0.7856], ["O", 0.37, 0.5496, 0.8194], ["O", 0.8344, 0.6677, 0.9598], ["Be", 0.8912, 0.6336, 0.7687], ["Be", 0.5036, 0.2519, 0.8871], ["Be", 0.8133, 0.6233, 0.7062], ["O", 0.4205, 0.6627, 0.9605], ["Be", 0.7108, 0.1912, 0.8831], ["Be", 0.3584, 0.5039, 0.9533], ["O", 0.7983, 0.6959, 0.6776], ["Ta", 0.3711, 0.4159, 0.85], ["Be", 0.5571, 0.7477, 0.9405], ["O", 0.6793, 0.0662, 0.8122], ["O", 0.6604, 0.8904, 0.8599], ["Be", 0.2522, 0.6118, 0.735], ["O", 0.9028, 0.3767, 0.7185], ["Be", 0.5362, 0.7243, 0.7383], ["O", 0.1408, 0.6543, 0.7233], ["Be", 0.8583, 0.1737, 0.9259], ["O", 0.1459, 0.829, 0.9608], ["Be", 0.842, 0.9863, 0.9486], ["O", 0.2545, 0.2389, 0.7143], ["Be", 0.2522, 0.4825, 0.6827], ["Be", 0.7881, 0.144, 0.7875], ["O", 0.1922, 0.4655, 0.7148], ["Be", 0.929, 0.8396, 0.7428], ["Be", 0.5173, 0.0017, 0.8033], ["O", 0.4815, 0.8312, 0.8099], ["O", 0.1737, 0.3019, 0.7638], ["O", 0.0956, 0.0816, 0.7973], ["O", 0.6656, 0.3601, 0.9602], ["Be", 0.6058, 0.2265, 0.8337], ["Ta", 0.297, 0.8083, 0.8927], ["O", 0.4663, 0.1147, 0.8174], ["O", 0.9404, 0.4426, 0.8585], ["Be", 0.6203, 0.4653, 0.7502], ["O", 0.4159, 0.7539, 0.7223], ["O", 0.6042, 0.2217, 0.869], ["Be", 0.0927, 0.0907, 0.7081], ["Be", 0.0574, 0.0437, 0.8312], ["O", 0.7072, 0.1676, 0.9186], ["Ta", 0.098, 0.7334, 0.8207], ["O", 0.6693, 0.4897, 0.7146], ["Ta", 0.0617, 0.4707, 0.9316], ["O", 0.7081, 0.3171, 0.6753], ["O", 0.6812, 0.1225, 0.7203], ["Be", 0.619, 0.3407, 0.7003], ["O", 0.2369, 0.5561, 0.769], ["O", 0.3574, 0.6312, 0.6699], ["Be", 0.8441, 0.4799, 0.8405], ["O", 0.6447, 0.8438, 0.6746], ["O", 0.3075, 0.9697, 0.9132], ["O", 0.7057, 0.8362, 0.8039], ["O", 0.5408, 0.5466, 0.8626], ["Be", 0.3977, 0.0924, 0.9377], ["O", 0.5569, 0.7037, 0.9079], ["Be", 0.8694, 0.7476, 0.8565], ["Be", 0.1173, 0.5287, 0.7934], ["O", 0.4717, 0.9958, 0.7685], ["Be", 0.8394, 0.8331, 0.8032], ["O", 0.1996, 0.8967, 0.7991], ["Be", 0.6223, 0.6211, 0.8929], ["Be", 0.5586, 0.397, 0.94], ["O", 0.2076, 0.4065, 0.8675], ["Ta", 0.3453, 0.4597, 0.7794], ["O", 0.9877, 0.3072, 0.9097], ["O", 0.8639, 0.1376, 0.9599], ["O", 0.0499, 0.3734, 0.8127], ["O", 0.1181, 0.8053, 0.6712], ["Be", 0.8732, 0.3511, 0.6842], ["O", 0.5017, 0.6424, 0.7683], ["O", 0.2911, 0.1103, 0.9585], ["O", 0.6885, 0.8607, 0.958], ["O", 0.1825, 0.802, 0.861], ["O", 0.0003, 0.0448, 0.6735], ["O", 0.9073, 0.6476, 0.84], ["Be", 0.676, 0.1472, 0.6844], ["O", 0.7841, 0.2682, 0.7721], ["Ta", 0.2906, 0.1006, 0.8023], ["O", 0.9811, 0.9754, 0.9587], ["O", 0.8353, 0.182, 0.6722], ["O", 0.6232, 0.8876, 0.7517], ["O", 0.5183, 0.0464, 0.6739], ["Be", 0.3149, 0.2855, 0.6814], ["O", 0.0813, 0.952, 0.7255], ["O", 0.1423, 0.0806, 0.9029], ["O", 0.9107, 0.889, 0.8397], ["O", 0.9647, 0.4511, 0.9658], ["Be", 0.0549, 0.4938, 0.7087], ["O", 0.3814, 0.269, 0.8735], ["O", 0.4994, 0.8998, 0.907], ["O", 0.2048, 0.6463, 0.8205], ["O", 0.4757, 0.4332, 0.6732], ["Be", 0.4914, 0.7255, 0.6892], ["O", 0.1972, 0.0628, 0.8443], ["Ta", 0.8471, 0.632, 0.9202], ["O", 0.459, 0.4061, 0.7527], ["O", 0.0081, 0.1393, 0.849], ["Be", 0.4106, 0.1014, 0.6904], ["O", 0.3284, 0.1435, 0.7634], ["Be", 0.9392, 0.1332, 0.6872], ["Be", 0.5644, 0.5288, 0.6983], ["Be", 0.7559, 0.3781, 0.7871], ["Be", 0.642, 0.9129, 0.8235], ["Ta", 0.5044, 0.9614, 0.7317], ["Be", 0.628, 0.2333, 0.9397], ["Be", 0.0445, 0.1589, 0.7762], ["O", 0.3583, 0.3217, 0.8114], ["Ta", 0.0168, 0.3292, 0.8528], ["Be", 0.5776, 0.0187, 0.9287], ["O", 0.3246, 0.1484, 0.6695], ["Be", 0.7897, 0.9617, 0.7497], ["Ta", 0.132, 0.8172, 0.7116], ["O", 0.0179, 0.7999, 0.9102], ["O", 0.0111, 0.4798, 0.6723], ["O", 0.2124, 0.3422, 0.6675], ["O", 0.0064, 0.5977, 0.7881], ["Be", 0.5317, 0.7979, 0.8849], ["O", 0.4907, 0.2228, 0.7146], ["O", 0.1929, 0.4221, 0.9572], ["Be", 0.2355, 0.1252, 0.8755], ["O", 0.3298, 0.9476, 0.714], ["Ta", 0.1225, 0.9593, 0.9351], ["O", 0.7906, 0.7258, 0.8859], ["O", 0.4587, 0.4438, 0.9587], ["O", 0.8801, 0.0886, 0.7714], ["O", 0.8471, 0.0206, 0.9122], ["O", 0.8199, 0.1634, 0.8663], ["O", 0.9304, 0.693, 0.7297], ["O", 0.5707, 0.6608, 0.7098], ["Ta", 0.8463, 0.9975, 0.871], ["O", 0.2064, 0.6476, 0.9166], ["O", 0.6456, 0.5111, 0.9141], ["O", 0.818, 0.8699, 0.7271], ["O", 0.7258, 0.3668, 0.8215], ["Be", 0.3777, 0.245, 0.7356], ["Be", 0.1532, 0.3026, 0.7271], ["Be", 0.7323, 0.7938, 0.6966], ["O", 0.9218, 0.5167, 0.9144], ["Be", 0.8043, 0.2596, 0.7386], ["O", 0.7427, 0.494, 0.7699], ["O", 0.904, 0.7836, 0.7785], ["O", 0.0093, 0.1731, 0.7175], ["Be", 0.3664, 0.699, 0.8289], ["O", 0.3881, 0.74, 0.8653], ["O", 0.5038, 0.2389, 0.9216], ["O", 0.516, 0.0606, 0.9561]]}, "structure_after_r2scan": {"lattice_angstrom": [[9.567, 5.524, 0.0], [-9.567, 5.524, 0.0], [0.0, 0.0, 44.413]], "sites_fractional": [["Ga", 0.0034, 0.5007, 0.6321], ["Ga", 0.159, 0.8287, 0.6304], ["Ga", 0.0005, 0.0045, 0.6336], ["Ga", 0.1682, 0.3301, 0.6279], ["Ga", 0.3352, 0.6619, 0.63], ["Ga", 0.3302, 0.1596, 0.629], ["Ga", 0.4924, 0.4895, 0.6327], ["Ga", 0.6616, 0.8345, 0.6333], ["Ga", 0.4975, 0.001, 0.6322], ["Ga", 0.6694, 0.332, 0.6325], ["Ga", 0.8264, 0.6726, 0.6361], ["Ga", 0.8335, 0.1661, 0.6297], ["N", 0.1678, 0.6656, 0.6175], ["N", 0.3289, 0.9916, 0.6168], ["N", 0.165, 0.1618, 0.6154], ["N", 0.3356, 0.4977, 0.6149], ["N", 0.4976, 0.8354, 0.6177], ["N", 0.5025, 0.3288, 0.6172], ["N", 0.6588, 0.6637, 0.6193], ["N", 0.8301, 0.9972, 0.6177], ["N", 0.6661, 0.1663, 0.6169], ["N", 0.8339, 0.5057, 0.6201], ["N", 0.9928, 0.8333, 0.6185], ["N", 0.9999, 0.3327, 0.6163], ["Ga", 0.1669, 0.6664, 0.5733], ["Ga", 0.3331, 0.9986, 0.573], ["Ga", 0.1658, 0.1653, 0.5725], ["Ga", 0.3346, 0.4999, 0.5722], ["Ga", 0.5003, 0.8342, 0.5736], ["Ga", 0.501, 0.3335, 0.5734], ["Ga", 0.6655, 0.6661, 0.5746], ["Ga", 0.833, 0.9991, 0.5737], ["Ga", 0.6663, 0.1668, 0.5731], ["Ga", 0.8332, 0.5017, 0.5747], ["Ga", 0.9978, 0.8334, 0.5741], ["Ga", 1.0, 0.3335, 0.5728], ["N", 0.0, 0.5, 0.5589], ["N", 0.1667, 0.8333, 0.5589], ["N", 0.0, 0.0, 0.5589], ["N", 0.1667, 0.3333, 0.5589], ["N", 0.3333, 0.6667, 0.5589], ["N", 0.3333, 0.1667, 0.5589], ["N", 0.5, 0.5, 0.5589], ["N", 0.6667, 0.8333, 0.5589], ["N", 0.5, 0.0, 0.5589], ["N", 0.6667, 0.3333, 0.5589], ["N", 0.8333, 0.6667, 0.5589], ["N", 0.8333, 0.1667, 0.5589], ["Ga", 0.0, 0.5, 0.5148], ["Ga", 0.1667, 0.8333, 0.5148], ["Ga", 0.0, 0.0, 0.5148], ["Ga", 0.1667, 0.3333, 0.5148], ["Ga", 0.3333, 0.6667, 0.5148], ["Ga", 0.3333, 0.1667, 0.5148], ["Ga", 0.5, 0.5, 0.5148], ["Ga", 0.6667, 0.8333, 0.5148], ["Ga", 0.5, 0.0, 0.5148], ["Ga", 0.6667, 0.3333, 0.5148], ["Ga", 0.8333, 0.6667, 0.5148], ["Ga", 0.8333, 0.1667, 0.5148], ["N", 0.1667, 0.6667, 0.5004], ["N", 0.3333, 1.0, 0.5004], ["N", 0.1667, 0.1667, 0.5004], ["N", 0.3333, 0.5, 0.5004], ["N", 0.5, 0.8333, 0.5004], ["N", 0.5, 0.3333, 0.5004], ["N", 0.6667, 0.6667, 0.5004], ["N", 0.8333, 1.0, 0.5004], ["N", 0.6667, 0.1667, 0.5004], ["N", 0.8333, 0.5, 0.5004], ["N", 0.0, 0.8333, 0.5004], ["N", 1.0, 0.3333, 0.5004], ["Ga", 0.1667, 0.6667, 0.4563], ["Ga", 0.3333, 1.0, 0.4563], ["Ga", 0.1667, 0.1667, 0.4563], ["Ga", 0.3333, 0.5, 0.4563], ["Ga", 0.5, 0.8333, 0.4563], ["Ga", 0.5, 0.3333, 0.4563], ["Ga", 0.6667, 0.6667, 0.4563], ["Ga", 0.8333, 1.0, 0.4563], ["Ga", 0.6667, 0.1667, 0.4563], ["Ga", 0.8333, 0.5, 0.4563], ["Ga", 0.0, 0.8333, 0.4563], ["Ga", 1.0, 0.3333, 0.4563], ["N", 0.0, 0.5, 0.4419], ["N", 0.1667, 0.8333, 0.4419], ["N", 0.0, 0.0, 0.4419], ["N", 0.1667, 0.3333, 0.4419], ["N", 0.3333, 0.6667, 0.4419], ["N", 0.3333, 0.1667, 0.4419], ["N", 0.5, 0.5, 0.4419], ["N", 0.6667, 0.8333, 0.4419], ["N", 0.5, 0.0, 0.4419], ["N", 0.6667, 0.3333, 0.4419], ["N", 0.8333, 0.6667, 0.4419], ["N", 0.8333, 0.1667, 0.4419], ["Ga", 0.0, 0.5, 0.3978], ["Ga", 0.1667, 0.8333, 0.3978], ["Ga", 0.0, 0.0, 0.3978], ["Ga", 0.1667, 0.3333, 0.3978], ["Ga", 0.3333, 0.6667, 0.3978], ["Ga", 0.3333, 0.1667, 0.3978], ["Ga", 0.5, 0.5, 0.3978], ["Ga", 0.6667, 0.8333, 0.3978], ["Ga", 0.5, 0.0, 0.3978], ["Ga", 0.6667, 0.3333, 0.3978], ["Ga", 0.8333, 0.6667, 0.3978], ["Ga", 0.8333, 0.1667, 0.3978], ["N", 0.1667, 0.6667, 0.3834], ["N", 0.3333, 1.0, 0.3834], ["N", 0.1667, 0.1667, 0.3834], ["N", 0.3333, 0.5, 0.3834], ["N", 0.5, 0.8333, 0.3834], ["N", 0.5, 0.3333, 0.3834], ["N", 0.6667, 0.6667, 0.3834], ["N", 0.8333, 1.0, 0.3834], ["N", 0.6667, 0.1667, 0.3834], ["N", 0.8333, 0.5, 0.3834], ["N", 0.0, 0.8333, 0.3834], ["N", 1.0, 0.3333, 0.3834], ["H", 0.3333, 1.0, 0.3605], ["H", 0.1667, 0.1667, 0.3605], ["H", 0.3333, 0.5, 0.3605], ["H", 0.5, 0.8333, 0.3605], ["H", 0.6667, 0.6667, 0.3605], ["H", 0.6667, 0.1667, 0.3605], ["H", 0.8333, 0.5, 0.3605], ["H", 0.0, 0.8333, 0.3605], ["H", 1.0, 0.3333, 0.3605], ["Ga", 0.9998, 0.5002, 0.0047], ["Ga", 0.1679, 0.834, 0.0003], ["Ga", 0.9992, 0.9995, 0.0014], ["Ga", 0.167, 0.3437, 0.9982], ["Ga", 0.3465, 0.6715, 0.9991], ["Ga", 0.3292, 0.1641, 0.999], ["Ga", 0.4995, 0.4938, 0.9996], ["Ga", 0.6681, 0.8362, 0.9998], ["Ga", 0.5032, 0.0116, 0.9986], ["Ga", 0.6719, 0.3411, 0.0004], ["Ga", 0.8364, 0.6704, 0.0012], ["Ga", 0.8389, 0.1674, 0.9995], ["N", 0.1745, 0.6679, 0.0134], ["N", 0.3352, 0.0017, 0.0145], ["N", 0.1661, 0.1731, 0.0125], ["N", 0.3365, 0.5012, 0.0147], ["N", 0.5043, 0.8441, 0.0134], ["N", 0.4979, 0.3283, 0.0145], ["N", 0.6644, 0.6656, 0.0135], ["N", 0.8339, 0.9993, 0.0154], ["N", 0.6732, 0.1727, 0.0133], ["N", 0.835, 0.5053, 0.0162], ["N", 0.0018, 0.8353, 0.0157], ["N", 0.0019, 0.332, 0.0157], ["Ga", 0.1691, 0.6678, 0.0581], ["Ga", 0.3341, 0.0005, 0.0582], ["Ga", 0.167, 0.1684, 0.0576], ["Ga", 0.3334, 0.4997, 0.0582], ["Ga", 0.5006, 0.8354, 0.0578], ["Ga", 0.4993, 0.3324, 0.0582], ["Ga", 0.6659, 0.6664, 0.0579], ["Ga", 0.8333, 0.9998, 0.0587], ["Ga", 0.6677, 0.1673, 0.0577], ["Ga", 0.8326, 0.5006, 0.0594], ["Ga", 0.0001, 0.8335, 0.0589], ["Ga", 0.0005, 0.3318, 0.059], ["N", 0.0, 0.5, 0.0729], ["N", 0.1667, 0.8333, 0.0729], ["N", 0.0, 0.0, 0.0729], ["N", 0.1667, 0.3333, 0.0729], ["N", 0.3333, 0.6667, 0.0729], ["N", 0.3333, 0.1667, 0.0729], ["N", 0.5, 0.5, 0.0729], ["N", 0.6667, 0.8333, 0.0729], ["N", 0.5, 0.0, 0.0729], ["N", 0.6667, 0.3333, 0.0729], ["N", 0.8333, 0.6667, 0.0729], ["N", 0.8333, 0.1667, 0.0729], ["Ga", 0.0, 0.5, 0.117], ["Ga", 0.1667, 0.8333, 0.117], ["Ga", 0.0, 0.0, 0.117], ["Ga", 0.1667, 0.3333, 0.117], ["Ga", 0.3333, 0.6667, 0.117], ["Ga", 0.3333, 0.1667, 0.117], ["Ga", 0.5, 0.5, 0.117], ["Ga", 0.6667, 0.8333, 0.117], ["Ga", 0.5, 0.0, 0.117], ["Ga", 0.6667, 0.3333, 0.117], ["Ga", 0.8333, 0.6667, 0.117], ["Ga", 0.8333, 0.1667, 0.117], ["N", 0.1667, 0.6667, 0.1314], ["N", 0.3333, 1.0, 0.1314], ["N", 0.1667, 0.1667, 0.1314], ["N", 0.3333, 0.5, 0.1314], ["N", 0.5, 0.8333, 0.1314], ["N", 0.5, 0.3333, 0.1314], ["N", 0.6667, 0.6667, 0.1314], ["N", 0.8333, 1.0, 0.1314], ["N", 0.6667, 0.1667, 0.1314], ["N", 0.8333, 0.5, 0.1314], ["N", 0.0, 0.8333, 0.1314], ["N", 1.0, 0.3333, 0.1314], ["Ga", 0.1667, 0.6667, 0.1754], ["Ga", 0.3333, 1.0, 0.1754], ["Ga", 0.1667, 0.1667, 0.1754], ["Ga", 0.3333, 0.5, 0.1754], ["Ga", 0.5, 0.8333, 0.1754], ["Ga", 0.5, 0.3333, 0.1754], ["Ga", 0.6667, 0.6667, 0.1754], ["Ga", 0.8333, 1.0, 0.1754], ["Ga", 0.6667, 0.1667, 0.1754], ["Ga", 0.8333, 0.5, 0.1754], ["Ga", 0.0, 0.8333, 0.1754], ["Ga", 1.0, 0.3333, 0.1754], ["N", 0.0, 0.5, 0.1898], ["N", 0.1667, 0.8333, 0.1898], ["N", 0.0, 0.0, 0.1898], ["N", 0.1667, 0.3333, 0.1898], ["N", 0.3333, 0.6667, 0.1898], ["N", 0.3333, 0.1667, 0.1898], ["N", 0.5, 0.5, 0.1898], ["N", 0.6667, 0.8333, 0.1898], ["N", 0.5, 0.0, 0.1898], ["N", 0.6667, 0.3333, 0.1898], ["N", 0.8333, 0.6667, 0.1898], ["N", 0.8333, 0.1667, 0.1898], ["Ga", 0.0, 0.5, 0.2339], ["Ga", 0.1667, 0.8333, 0.2339], ["Ga", 0.0, 0.0, 0.2339], ["Ga", 0.1667, 0.3333, 0.2339], ["Ga", 0.3333, 0.6667, 0.2339], ["Ga", 0.3333, 0.1667, 0.2339], ["Ga", 0.5, 0.5, 0.2339], ["Ga", 0.6667, 0.8333, 0.2339], ["Ga", 0.5, 0.0, 0.2339], ["Ga", 0.6667, 0.3333, 0.2339], ["Ga", 0.8333, 0.6667, 0.2339], ["Ga", 0.8333, 0.1667, 0.2339], ["N", 0.1667, 0.6667, 0.2483], ["N", 0.3333, 1.0, 0.2483], ["N", 0.1667, 0.1667, 0.2483], ["N", 0.3333, 0.5, 0.2483], ["N", 0.5, 0.8333, 0.2483], ["N", 0.5, 0.3333, 0.2483], ["N", 0.6667, 0.6667, 0.2483], ["N", 0.8333, 1.0, 0.2483], ["N", 0.6667, 0.1667, 0.2483], ["N", 0.8333, 0.5, 0.2483], ["N", 0.0, 0.8333, 0.2483], ["N", 1.0, 0.3333, 0.2483], ["H", 0.3333, 1.0, 0.2713], ["H", 0.1667, 0.1667, 0.2713], ["H", 0.3333, 0.5, 0.2713], ["H", 0.5, 0.8333, 0.2713], ["H", 0.6667, 0.6667, 0.2713], ["H", 0.6667, 0.1667, 0.2713], ["H", 0.8333, 0.5, 0.2713], ["H", 0.0, 0.8333, 0.2713], ["H", 1.0, 0.3333, 0.2713], ["Be", 0.5596, 0.7821, 0.7861], ["O", 0.3606, 0.5453, 0.8196], ["O", 0.8351, 0.6679, 0.9599], ["Be", 0.8809, 0.6281, 0.7691], ["Be", 0.4976, 0.2474, 0.8867], ["Be", 0.8061, 0.6188, 0.7062], ["O", 0.4165, 0.6635, 0.9606], ["Be", 0.7043, 0.1848, 0.8829], ["Be", 0.3561, 0.5052, 0.9531], ["O", 0.7927, 0.6929, 0.6778], ["Ta", 0.3653, 0.4144, 0.8502], ["Be", 0.5526, 0.7478, 0.9408], ["O", 0.6683, 0.0627, 0.8125], ["O", 0.651, 0.8843, 0.8597], ["Be", 0.2445, 0.608, 0.7357], ["O", 0.8968, 0.3727, 0.7189], ["Be", 0.5271, 0.7207, 0.7386], ["O", 0.1335, 0.6503, 0.7238], ["Be", 0.8525, 0.1715, 0.9257], ["O", 0.1457, 0.8338, 0.9604], ["Be", 0.8376, 0.9855, 0.9488], ["O", 0.2469, 0.2344, 0.7145], ["Be", 0.2462, 0.4795, 0.6831], ["Be", 0.7784, 0.1416, 0.7879], ["O", 0.1868, 0.4623, 0.7153], ["Be", 0.921, 0.8338, 0.7428], ["Be", 0.5066, 0.9971, 0.8032], ["O", 0.4718, 0.8259, 0.81], ["O", 0.165, 0.2974, 0.764], ["O", 0.0861, 0.0779, 0.7974], ["O", 0.6645, 0.3628, 0.9599], ["Be", 0.5958, 0.2171, 0.8336], ["Ta", 0.2904, 0.8086, 0.8929], ["O", 0.4544, 0.1061, 0.8177], ["O", 0.9264, 0.4296, 0.8591], ["Be", 0.6112, 0.4619, 0.7502], ["O", 0.4072, 0.7492, 0.7227], ["O", 0.5953, 0.2125, 0.8689], ["Be", 0.0846, 0.0856, 0.7082], ["Be", 0.0484, 0.0376, 0.8313], ["O", 0.7024, 0.1675, 0.9185], ["Ta", 0.0849, 0.7253, 0.8215], ["O", 0.6616, 0.4863, 0.7148], ["Ta", 0.0586, 0.4694, 0.9314], ["O", 0.7026, 0.3151, 0.6756], ["O", 0.6743, 0.1189, 0.7204], ["Be", 0.6116, 0.3377, 0.7004], ["O", 0.2269, 0.5518, 0.7697], ["O", 0.3516, 0.6282, 0.6702], ["Be", 0.8313, 0.4693, 0.8414], ["O", 0.6387, 0.8401, 0.6747], ["O", 0.3041, 0.9739, 0.9129], ["O", 0.6974, 0.8331, 0.8038], ["O", 0.5347, 0.5471, 0.8627], ["Be", 0.3953, 0.0953, 0.9376], ["O", 0.5484, 0.7029, 0.9081], ["Be", 0.8583, 0.7419, 0.8559], ["Be", 0.1069, 0.5221, 0.7943], ["O", 0.4607, 0.9895, 0.7685], ["Be", 0.8314, 0.8297, 0.803], ["O", 0.1875, 0.8889, 0.7998], ["Be", 0.6167, 0.6244, 0.8927], ["Be", 0.558, 0.4007, 0.9395], ["O", 0.1989, 0.3979, 0.8676], ["Ta", 0.3361, 0.4546, 0.7797], ["O", 0.9813, 0.3053, 0.9095], ["O", 0.8583, 0.1364, 0.9597], ["O", 0.0396, 0.3642, 0.8133], ["O", 0.1132, 0.8013, 0.6712], ["Be", 0.8674, 0.3482, 0.6846], ["O", 0.492, 0.6382, 0.7684], ["O", 0.2898, 0.1148, 0.9585], ["O", 0.6851, 0.8588, 0.9582], ["O", 0.1706, 0.7958, 0.8616], ["O", 0.9948, 0.0422, 0.6735], ["O", 0.8937, 0.6365, 0.8417], ["Be", 0.6697, 0.1439, 0.6846], ["O", 0.7719, 0.2638, 0.7722], ["Ta", 0.2786, 0.0929, 0.8024], ["O", 0.9785, 0.9775, 0.9591], ["O", 0.8296, 0.1792, 0.6725], ["O", 0.6156, 0.8839, 0.7517], ["O", 0.513, 0.0451, 0.6736], ["Be", 0.3074, 0.281, 0.6816], ["O", 0.0739, 0.9472, 0.7255], ["O", 0.1396, 0.086, 0.9032], ["O", 0.9039, 0.8809, 0.8383], ["O", 0.9616, 0.448, 0.9655], ["Be", 0.0484, 0.4905, 0.7092], ["O", 0.3774, 0.2668, 0.8731], ["O", 0.4942, 0.9011, 0.9068], ["O", 0.1936, 0.6401, 0.8211], ["O", 0.4699, 0.4302, 0.6734], ["Be", 0.4858, 0.7221, 0.6892], ["O", 0.1892, 0.0597, 0.8447], ["Ta", 0.8455, 0.6367, 0.9201], ["O", 0.45, 0.4018, 0.7525], ["O", 0.9959, 0.1275, 0.8499], ["Be", 0.4047, 0.0984, 0.6904], ["O", 0.3201, 0.139, 0.7636], ["Be", 0.9327, 0.1297, 0.6875], ["Be", 0.5554, 0.5243, 0.6989], ["Be", 0.7457, 0.3745, 0.7874], ["Be", 0.633, 0.9098, 0.8236], ["Ta", 0.4975, 0.9572, 0.732], ["Be", 0.6267, 0.2364, 0.9393], ["Be", 0.0344, 0.1566, 0.7769], ["O", 0.3487, 0.3183, 0.8114], ["Ta", 0.0052, 0.318, 0.8534], ["Be", 0.5721, 0.0198, 0.9285], ["O", 0.3182, 0.1451, 0.6697], ["Be", 0.7824, 0.9588, 0.75], ["Ta", 0.1257, 0.8133, 0.7118], ["O", 0.0121, 0.8066, 0.9099], ["O", 0.0058, 0.4767, 0.6727], ["O", 0.2063, 0.3395, 0.6678], ["O", 0.9931, 0.5885, 0.7889], ["Be", 0.5228, 0.7968, 0.885], ["O", 0.4835, 0.2194, 0.7147], ["O", 0.191, 0.4213, 0.9568], ["Be", 0.2303, 0.1261, 0.8754], ["O", 0.3234, 0.9436, 0.7139], ["Ta", 0.1207, 0.9648, 0.9351], ["O", 0.7853, 0.74, 0.8854], ["O", 0.4593, 0.448, 0.9583], ["O", 0.8706, 0.0867, 0.7717], ["O", 0.8405, 0.0163, 0.9127], ["O", 0.8106, 0.1527, 0.8668], ["O", 0.9221, 0.6877, 0.7298], ["O", 0.5635, 0.6577, 0.7101], ["Ta", 0.8364, 0.9816, 0.8717], ["O", 0.2035, 0.6482, 0.9169], ["O", 0.6452, 0.5165, 0.9134], ["O", 0.8111, 0.8666, 0.7273], ["O", 0.7134, 0.3599, 0.8216], ["Be", 0.3692, 0.2406, 0.7359], ["Be", 0.1452, 0.2981, 0.7274], ["Be", 0.7259, 0.7905, 0.697], ["O", 0.9219, 0.5233, 0.9145], ["Be", 0.7964, 0.2554, 0.7389], ["O", 0.732, 0.4899, 0.7702], ["O", 0.8951, 0.7786, 0.7785], ["O", 0.0017, 0.1682, 0.7178], ["Be", 0.3567, 0.6954, 0.8292], ["O", 0.3791, 0.7386, 0.8654], ["O", 0.5021, 0.2418, 0.9214], ["O", 0.5116, 0.0617, 0.9561]]}, "definitions": "The barrier for holes is the channel's valence edge less the insulator's, and that for electrons is the insulator's conduction edge less the channel's. By our own rule, the glass's valence edge passes over one filled level for every 20 anions, which in oxides usually puts it 0.2 to 0.7 eV under the highest, and with nitrogen can put it further. Its conduction edge passes over up to as many empty levels that are spread over fewer than ten atoms.", "run_times": ["r²SCAN and HSE06 on the channel's crystal (4 atoms): 11 s on 16 vCPUs (Intel Xeon).", "melt, quench and vibrations of the glass with PET-MAD, 6 runs (138 atoms): 2,430 to 3,084 s each on 4 vCPUs (AMD EPYC).", "r²SCAN relaxation of the glass in the DFT code, 6 runs (138 atoms): 204 to 614 s each on 16 vCPUs (Intel Xeon).", "levels of the glass in the DFT code, once with HSE06 and twice with dielectric-dependent PBE0, 6 runs (138 atoms): 223 to 727 s each on 16 vCPUs (AMD EPYC, Intel Xeon).", "melt and quench of the insulator on the channel with PET-MAD, 10 runs (315 atoms): 1,153 to 2,003 s each on 16 vCPUs (AMD EPYC, Intel Xeon).", "r²SCAN relaxation of the stack in the DFT code, 10 runs (405 atoms): 455 to 844 s each on 16 vCPUs (Intel Xeon)."]}